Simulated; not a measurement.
{"formula": "LiCuCoF6", "space_group": "P4_2nm", "property": "Bader charges", "method": {"name": "r²SCAN+U (U = 3 eV on Cu and 2.3 eV on Co), with Bader's analysis of the density", "program": "our DFT code", "known_error": "In our tests on over 100 crystals, our DFT code's and VASP's mean charges of an element differed by 0.01 e in the median, and by about 0.3 e at most, in perchlorates, where our DFT code's match a calculation with all the electrons."}, "notes": ["A Bader charge is not an oxidation state: in a salt it's usually smaller, and in an alloy it also counts how the atoms share the space.", "Our own script averages the atoms' charges, and gives any maximum of the density on a bond between two like atoms of a non-metal or metalloid to those atoms.", "The remaining notes are on the crystal's structure and ground state.", "In our tests on five chlorides and bromides, the gap in r²SCAN with a U was up to 1.5 eV too narrow. We have tested no fluoride, whose gap may be several eV too narrow.", "r²SCAN+U can choose the wrong magnetic order, or give one to a crystal that really has none.", "Where Cu is beyond divalent, the gap and the moments can be false: r²SCAN with a U gave both to LaCuO₃, whose films are paramagnetic metals (Wang et al., arXiv:2504.07369, 2025)."], "structure": {"cell": {"a": 4.533, "c": 9.339}, "sites": [["Li", "2a", 0, 0, 0], ["Cu", "2a", 0, 0, 0.3354], ["Co", "2a", 0, 0, 0.6662], ["F", "4c", 0.1989, 0.1989, 0.5107], ["F", "4c", 0.2031, 0.2031, 0.8278], ["F", "4c", 0.2116, 0.2116, 0.1676]], "relaxed_in": "r²SCAN+U (U = 3 eV on Cu and 2.3 eV on Co)", "starting_structure": "a calculated one from the Materials Project"}, "values": {"mean_charges_e": {"Li": 0.92, "Cu": 1.48, "Co": 2.0, "F": -0.73}, "mean_basin_volumes_Å3": {"Li": 3.0, "Cu": 8.7, "Co": 7.3, "F": 12.8}}, "ground_state": {"method": "r²SCAN+U", "program": "our DFT code", "energy_above_hull_meV_per_atom": 7, "magnetic_order": "antiferromagnetic"}, "run_times": {"this_property": ["Our DFT code, r²SCAN+U single point with Bader charges (18 atoms, 192 k-points, spin-polarised): 27 s on 16 vCPUs (AMD EPYC)."]}}